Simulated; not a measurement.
{"formula": "LiAgRhCl6", "space_group": "P-31c", "property": "electric field gradients and quadrupole couplings", "method": {"name": "r²SCAN", "program": "dft", "known_error": "In our tests on 74 crystals, none a known magnet or with a U, 83 quadrupole couplings lay typically 10% from the measured ones, but small ones can be far off, and in four salts with nearly degenerate d orbitals Fe's Mössbauer splittings were mostly 1.6 to 3 times too large."}, "notes": ["The gradients are for atoms at rest. Vzz is the tensor's principal value of largest size. A coupling is the size of eQVzz/h, for the isotope's tabulated quadrupole moment Q (Stone, IAEA, INDC(NDS)-0833, 2021).", "The gradients are those of the magnetic state, whose order, uneven filling of the orbitals or slight distortion can give a site a gradient or an asymmetry that the structure's symmetry forbids. Where it makes a site's atoms differ, the largest is given. An NQR line leaves out the hyperfine field of that order, which would split it.", "The remaining notes are on the crystal's structure and ground state.", "Without a U, r²SCAN can turn an insulating oxide or halide with moments into a metal.", "r²SCAN can give a metal moments that are too large, or that the real one lacks, and can choose the wrong order."], "caution": "Some of these results are doubtful; see the notes after them.", "structure": {"cell": {"a": 6.198, "c": 11.417}, "sites": [["Li", "2c", "1/3", "2/3", 0.25], ["Ag", "2b", 0, 0, 0], ["Rh", "2d", "2/3", "1/3", 0.25], ["Cl", "12i", 0.0196, 0.3666, 0.6313]], "relaxed_in": "r²SCAN", "starting_structure": "a calculated one from the Alexandria database"}, "values": {"sites": {"Li": {"Vzz_1e21_V_per_m2": 0.0}, "Ag": {"Vzz_1e21_V_per_m2": -1.12, "asymmetry": 0.0}, "Rh": {"Vzz_1e21_V_per_m2": -4.34, "asymmetry": 0.0}, "Cl": {"Vzz_1e21_V_per_m2": 20.2, "asymmetry": 0.46, "Vzz_axis": "towards a neighbouring Rh", "isotope": "35Cl", "quadrupole_coupling_size_MHz": 40.0, "highest_NQR_line_MHz": 20.7}}}, "ground_state": {"method": "r²SCAN", "program": "dft", "energy_above_hull_meV_per_atom": 36, "magnetic_order": "ferromagnetic"}, "notes_on_the_results": {"notes": ["By Löwdin's projections, Cl's p orbital along the axis of Vzz holds 1.59 electrons, and the two across it 1.91 each on average. These counts move charge from anions to cations, so they compare only between sites with like neighbours, and to about 0.03 electron. In our tests such counts followed large changes of a gradient, but not always those of about 10%.", "At Li, Vzz is under 0.005 in size, and is counted as zero.", "At Ag and Rh, a coarser mesh of k-points may change the gradient by up to a quarter, or by 0.04 × 10²¹ V/m² where it is small.", "The remaining notes are on the crystal's structure and ground state.", "The Ag and Rh ions lie on a symmetry axis and, by a rough count from the net moment, may have their d level partly filled. Uniform strains that split it led to no clearly lower state, but no run started from a Jahn–Teller distortion that alternates from ion to ion. So r²SCAN could have missed a gap that needs such a distortion, or an order of the orbitals or charges.", "The ground state leaves out spin–orbit coupling, which is strong on Rh, and can change or remove the moments, and with them the order and any gap."]}, "run_times": {"this_property": ["r²SCAN single point with electric field gradients, 2 runs (18 atoms, spin-polarised): 57 s (320 k-points) and 91 s (600 k-points) on 16 vCPUs (Intel Xeon).", "r²SCAN single point (18 atoms, 320 k-points, spin-polarised): 66 s on 16 vCPUs (Intel Xeon).", "Together these used 57 vCPU-minutes."]}}